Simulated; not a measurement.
{"formula": "Sr2NiNbO6", "space_group": "I4/m", "property": "band gap", "method": {"name": "HSE06, without phonons or spin–orbit coupling", "program": "dft", "known_error": "In our tests on 44 magnetic insulators of 3d metals, HSE06 missed the measured gap, mostly an edge of absorption, by 0.7 eV on average, and was usually too wide."}, "notes": ["Those differ slightly, which adds to the error of any difference between the runs, and can by itself fail a check.", "The least direct gap is taken within one spin.", "HSE06's band edges were sought on its k-mesh, at points where the ground state's bands lie at or near their edges, and where its own levels pointed to a narrower gap. So a place that symmetry doesn't fix is usually taken from those bands, and is only rough.", "HSE06 can hold up moments and open a false gap in a compound that is really a metal, as many with one d electron or a mixed valence are.", "Coordinates of k are in the reciprocal axes of the conventional cell.", "The remaining notes are on the crystal's structure and ground state.", "r²SCAN+U can choose the wrong magnetic order, or give one to a crystal that really has none."], "caution": "The crystal's structure or ground state is in some doubt; see the notes after the results.", "values": {"band_gap_eV": 0.83, "gap_type": "indirect", "valence_top_at": "zone-boundary point k = (0.5, 0, 0.5)", "conduction_bottom_at": "Γ", "least_direct_gap_eV": 1.1, "least_direct_gap_at": "near k = (0, 0, 0.49)", "sizes_of_the_largest_moments_within_atomic_spheres_μB": {"Ni": 0.91}}, "structure": {"cell": {"a": 5.453, "c": 8.112}, "sites": [["Sr", "4d", 0, 0.5, 0.25], ["Ni", "2a", 0, 0, 0], ["Nb", "2b", 0, 0, 0.5], ["O", "4e", 0, 0, 0.2571], ["O", "8h", 0.2145, 0.2768, 0]], "relaxed_in": "r²SCAN+U (U = 2.4 eV on Ni)", "starting_structure": "a calculated one, made by putting other elements into a structure from the Materials Project or the Crystallography Open Database and relaxing it with the learned potential PET-OMat"}, "ground_state": {"method": "r²SCAN+U", "program": "dft", "energy_above_hull_meV_per_atom": 8, "band_gap_eV": 0.0, "magnetic_order": "ferromagnetic", "kind_of_order_is_decided_in_this_method": false}, "notes_on_the_results": {"notes": ["Both edges belong to the majority spin.", "The structure was relaxed as a metal's, since r²SCAN+U leaves it no gap.", "The remaining notes are on the crystal's structure and ground state.", "The magnetic order is undecided, since the lowest states are too close to rank with confidence.", "The Ni ions lie on a symmetry axis and, by a rough count from the net moment, may have their d level partly filled, and no run started from a Jahn–Teller distortion that alternates from ion to ion. So r²SCAN+U could have missed a gap that needs such a distortion, or an order of the orbitals or charges.", "The crystal comes out as a metal with its U, which suits insulators: a U favours moments, and an order of charges or orbitals that would open a gap can be missed."]}, "run_times": {"this_property": ["HSE06 single point with band energies, 2 runs (10 atoms, 5×5×5 k-mesh, bands at 5 k-points, spin-polarised): 39 to 40 s each on 16 vCPUs (AMD EPYC).", "PBEsol+U single point, 2 runs (10 atoms, 3×3×3 k-mesh, spin-polarised): 6 to 7 s each on 4 vCPUs (AMD EPYC).", "PBEsol+U search for the lowest filling of the orbitals (10 atoms, 3×3×3 k-mesh, spin-polarised, light settings): 25 s on 4 vCPUs (AMD EPYC).", "HSE06 single point with band energies (10 atoms, 5×5×5 k-mesh, bands at 5 k-points, spin-polarised): 2.0 min on 16 vCPUs (AMD EPYC).", "HSE06 single point with band energies (10 atoms, 5×5×5 k-mesh, bands at 6 k-points, spin-polarised): 35 s on 16 vCPUs (AMD EPYC).", "Together these used 66 vCPU-minutes."]}}